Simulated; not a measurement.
{"formula": "Sc4Pd3Ga", "space_group": "R-3m", "property": "orbital make-up of the electronic states", "method": {"name": "r²SCAN, with Löwdin's projections of the states", "program": "our DFT code", "known_error": "In our tests on 61 crystals, our DFT code and VASP agreed within 0.05 eV on a centre and 1 point on a share nine times in ten, but another choice of orbitals often changes a share by 10 to 60% of itself, and typically moves a centre by 0.1 eV, or by 0.3 for an early metal's d and 0.7 for a metal's p."}, "notes": ["Our DFT code projects the states on free atoms' orbitals, made orthogonal by Löwdin's method, and our own script averages over energy, so counts and shares are approximate.", "A shell's centre is the mean energy of the middle 80% of its filled states, over all its element's atoms, and its marks are the means around their 10% and 90% points. Its count includes its share of the bonds, so a formally empty shell has one too.", "Energies are from the Fermi level, and states are counted down to −12 eV, or −17 for Sc 3d, Ga 4s and Ga 4p. A shell may have gaps between its marks, so its centre is a mean and needn't be a level. Weight in a distant band can pull a mark far out, and the centre too.", "Densities of states are of both spins, and are converged to about 5%, except beside narrow peaks and in dips. Those at the Fermi level are averaged over about 0.1 eV, so beside a steep edge they take in its tail.", "The rest of the states lies in shells that aren't named, such as most elements' outer s, or in no orbital, as between the atoms. Most metals' empty p shells aren't projected on, so their neighbours' counts and shares take in part of that weight.", "The d shell of Sc is wide enough to take in part of the neighbours' states, so its weight in the filled states and at the Fermi level can be too high."], "structure": {"cell": {"a": 4.678, "c": 22.955}, "sites": [["Sc", "6c", 0, 0, 0.1224], ["Sc", "6c", 0, 0, 0.3732], ["Pd", "3a", 0, 0, 0], ["Pd", "6c", 0, 0, 0.2458], ["Ga", "3b", 0, 0, 0.5]], "relaxed_in": "r²SCAN", "starting_structure": "a calculated one from the Alexandria database"}, "values": {"filled_shells": {"Sc 3d": {"electrons_per_atom": 1.7, "centre_eV": -2.29, "lower_mark_eV": -4.5, "upper_mark_eV": -0.3}, "Pd 4d": {"electrons_per_atom": 9.3, "centre_eV": -3.64, "lower_mark_eV": -4.4, "upper_mark_eV": -2.5}, "Ga 4s": {"electrons_per_atom": 1.3, "centre_eV": -6.5, "lower_mark_eV": -7.8, "upper_mark_eV": -2.2}, "Ga 4p": {"electrons_per_atom": 2.8, "centre_eV": -2.31, "lower_mark_eV": -4.6, "upper_mark_eV": -0.5}}, "states_at_the_fermi_level_per_eV_per_atom": 0.52, "mean_states_per_eV_per_atom_in_ranges_from_the_fermi_level": {"−1.5 to 0 eV": 0.54, "−0.3 to 0 eV": 0.49, "0 to 0.3 eV": 0.6, "0 to 1.5 eV": 1.05}, "shares_at_the_fermi_level_percent": {"Sc 3d": 60, "Pd 4d": 13, "Ga 4p": 6, "Ga 4s": 1, "the rest": 20}, "states_at_the_fermi_level_per_eV_per_atom_of_its_element": {"Sc 3d": 0.63, "Pd 4d": 0.19, "Ga 4s": 0.023, "Ga 4p": 0.26}}, "ground_state": {"method": "r²SCAN", "program": "our DFT code", "energy_above_hull_meV_per_atom": 1, "magnetic_order": "none"}, "notes_on_the_results": {"notes": ["Within 1.5 eV of the Fermi level the density of states, per eV and atom and averaged over about 0.1 eV, is highest (1.68) at +1.40 eV. Within 1.5 eV of the Fermi level it is lowest (0.36) at the lower end of that range."]}, "run_times": {"this_property": ["Our DFT code, r²SCAN single point with density of states (8 atoms, 9×9×9 k-mesh, 17×17×17 k-mesh for the density of states): 25 s on 16 vCPUs (AMD EPYC)."]}}